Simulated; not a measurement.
{"formula": "BaCO3", "space_group": "R3m", "property": "lattice thermal conductivity", "of": {"temperature_K": 300}, "method": {"name": "the phonons' Boltzmann equation with three-phonon, four-phonon and isotope scattering, and wave-like tunnelling between branches, on forces from r²SCAN", "program": "The DFT code, and phono3py 4.13, with our own scripts for the force constants, the four-phonon rates and the isotopes' scattering", "known_error": "In our test of r²SCAN near 300 K on 44 crystals that are bonded in three dimensions, it lay typically 13% above single crystals' measured values and 50% above polycrystals', and one in ten was off by a factor of 2. Our first tests had four-phonon rates from the quartic constants alone. With this record's method, on r²SCAN's or r²SCAN+rVV10's forces from the DFT code, 68 crystals' conductivities near 300 K lay a median of 12% above their measured values, and missed them by a factor of 1.3 on average. Most of those have no molecular ion."}, "notes": ["The crystal is taken as perfectly ordered, and any mixing of its elements on one kind of site, as in a solid solution, would usually lower the conductivity, and greatly if their masses differ widely.", "The conductivity is a mean over directions, for the perfect lattice as it is at 0 K, whether or not that survives to this temperature.", "The force constants were fitted to the forces in 166 randomly displaced supercells, with Born charges found by perturbation theory with r²SCAN.", "The strongest bonds set the cubic forces' share, which says little of a loosely held atom.", "The carriers' medians are weighted by the heat that each mode carries, and that of the free path needn't be the product of the other two. These medians follow whichever modes still carry the heat, so more scattering can raise them.", "Branches are counted from the lowest at each wavevector.", "The phonons' mesh has 2,541 wavevectors, and a listed mode's share of the heat is that of all its equivalent wavevectors together. The modes nearest Γ also stand for the longer waves that the mesh misses, so their shares, and those of the lowest frequencies, depend on the mesh.", "Tunnelling between branches is in the conductivity, and is left out of the shares of the heat and of the medians.", "The grains' walls are taken to scatter every phonon. The values by axis within one grain have the bulk crystal's tunnelling.", "Wavevectors q are in the reciprocal axes of the conventional cell.", "The remaining notes are on the crystal's structure and ground state.", "A real form can lie above another if it is made at high pressure or temperature. DFT can also misrank two forms, as r²SCAN puts rutile above anatase, and hcp Co above bcc.", "The gap in r²SCAN is typically 20 to 30% too narrow, by our tests."], "values": {"conductivity_W_per_m_K": 3.1, "conductivity_by_axis_W_per_m_K": {"a": 3.5, "b": 3.5, "c": 2.5}, "isotopically_pure_conductivity_W_per_m_K": 3.2, "conductivity_in_100_nm_grains_W_per_m_K": 2.5, "conductivity_by_axis_within_one_100_nm_grain_W_per_m_K": {"a": 2.8, "b": 2.8, "c": 1.9}, "frequency_below_which_heat_is_carried_in_100_nm_grains_cm-1": {"50%": 62, "90%": 120}, "percent_of_heat_by_the_lowest_three_branches_in_100_nm_grains": 91, "lattice_thermal_diffusivity_mm2_per_s": 1.7, "isochoric_heat_capacity_MJ_per_m3_K": 1.84, "heat_carriers": {"median_free_path_nm": null, "median_speed_km_per_s": 2.1, "median_lifetime_ps": null, "percent_of_heat_capacity_that_carries_half_the_heat": null}, "frequency_below_which_heat_is_carried_cm-1": {"50%": 56, "90%": 114}, "percent_of_heat_by_frequency_cm-1": {"0 to 20": 12, "20 to 40": 20, "40 to 60": 22, "60 to 80": 21, "80 to 100": 11, "100 to 120": 6, "120 to 140": 1, "140 to 160": 2, "160 to 180": 2, "over 180": 3}, "percent_of_heat_by_branch": {"1": 33, "2": 26, "3": 34, "4": 1, "5": 1, "6": 1, "7 to 15": 3}, "modes_that_carry_the_most_heat": [{"branch": 3, "at": "q = (1/11, 0, 0)", "equivalent_wavevectors": 6, "frequency_cm-1": 35, "speed_km_per_s": 5.2, "lifetime_ps": null, "percent_of_heat": null}, {"branch": 3, "at": "q = (0, 0, 1/7)", "equivalent_wavevectors": 2, "frequency_cm-1": 15, "speed_km_per_s": 2.9, "lifetime_ps": null, "percent_of_heat": null}, {"branch": 3, "at": "q = (1/11, 0, 1/7)", "equivalent_wavevectors": 6, "frequency_cm-1": 38, "speed_km_per_s": 4.8, "lifetime_ps": null, "percent_of_heat": null}, {"branch": 1, "at": "q = (1/11, 0, 0)", "equivalent_wavevectors": 6, "frequency_cm-1": 14, "speed_km_per_s": 2.2, "lifetime_ps": null, "percent_of_heat": null}, {"branch": 3, "at": "q = (0, 1/11, 1/7)", "equivalent_wavevectors": 6, "frequency_cm-1": 40, "speed_km_per_s": 5.0, "lifetime_ps": null, "percent_of_heat": null}, {"branch": 1, "at": "q = (1/11, 0, 1/7)", "equivalent_wavevectors": 6, "frequency_cm-1": 15, "speed_km_per_s": 2.2, "lifetime_ps": null, "percent_of_heat": null}, {"branch": 2, "at": "q = (1/11, 0, 0)", "equivalent_wavevectors": 6, "frequency_cm-1": 20, "speed_km_per_s": 3.0, "lifetime_ps": null, "percent_of_heat": null}, {"branch": 3, "at": "q = (1/11, 1/11, 1/7)", "equivalent_wavevectors": 12, "frequency_cm-1": 61, "speed_km_per_s": 4.6, "lifetime_ps": null, "percent_of_heat": null}], "heat_capacity_weighted_anharmonic_linewidth_percent_of_frequency": 2.4, "cubic_forces_at_classical_thermal_displacements_percent_of_harmonic": 12, "four_phonon_percent_of_heat_carrying_phonons_scattering": 11, "tunnelling_percent_of_conductivity": 3}, "measured": ["Measured on BaCO3 (Pnma): thermal conductivity 2.3 W/(m K) (polycrystal, 99% dense, 308 K, steady state)."], "structure": {"cell": {"a": 5.359, "c": 9.034}, "sites": [["Ba", "3a", 0, 0, 0], ["C", "3a", 0, 0, 0.4413], ["O", "9b", 0.1388, 0.8612, 0.4384]], "relaxed_in": "r²SCAN", "starting_structure": "a calculated one from the Materials Project"}, "ground_state": {"method": "r²SCAN", "program": "dft", "energy_above_hull_meV_per_atom": 21, "magnetic_order": "none"}, "notes_on_the_results": {"notes": ["The isotopes' scattering is by Tamura's formula, with each atom's density of modes from our own sum over 66,666 wavevectors, in place of phono3py's widths.", "The four-phonon rates are our own sum of the golden rule. Beside the quartic constants, their amplitude has the cubic ones in second order, which cancel much of the quartic term where stiff bonds swing.", "Resonances, which the three-phonon rates already count, are subtracted from the four-phonon ones, and a rate that then falls below zero is set to zero.", "In a piezoelectric crystal single modes' lifetimes are sensitive to the dynamical quadrupoles, which are left out. So the listed modes have no lifetimes or shares of the heat, and only the speed is given for the carriers.", "The conductivity would be 15% higher without four-phonon scattering, and 1% lower in the relaxation-time approximation.", "Our own correction for the longest sound waves, which phono3py's mesh samples poorly, gives 9% of the conductivity.", "Tunnelling isn't calculated again for the mean values without four-phonon scattering, with one isotope of each element and in grains, but is held at 0.10 W/(m K).", "By the fitted force constants, the lowest optical mode at Γ is 151 cm⁻¹, moving the atoms mostly along c, with 56% of its kinetic energy on O, 30% on Ba and 14% on C; and the lowest mode of the waves that double the cell, at q = (1/2, 0, 1/2), is 60 cm⁻¹, moving the atoms mostly along c, with 85% of its kinetic energy on Ba and 15% on O.", "A separate calculation of its harmonic spectrum, by frozen waves, found no imaginary mode at its own wavevectors.", "The remaining notes are on the crystal's structure and ground state.", "The crystal lies 21 meV per atom above another structure of this formula, a measured one (COD 9013804) in space group Pnma."]}, "run_times": {"this_property": ["Drawing of randomly displaced supercells: 1 s on 4 vCPUs (AMD EPYC).", "r²SCAN single point, 170 runs: from 6 s (20 atoms, 2×2×2 k-mesh) to 16 s (30 atoms, 16 k-points) on 4 vCPUs (AMD EPYC), summing to 26 min.", "r²SCAN DFPT permittivity and Born charges with their ground state (5 atoms, 175 k-points, further k-points of its own for the field's response): 8 s on 4 vCPUs (AMD EPYC).", "phono3py and our own script, phonon Boltzmann transport with three-phonon scattering and randomly sampled four-phonon processes, after a fit of force constants to given forces (5 atoms, 2,541 three-phonon q-points): 13 min on 16 vCPUs (AMD EPYC).", "Together these used 5.3 vCPU-hours."]}}